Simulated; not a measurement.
{"formula": "C6H18Cl2O6P2Pd", "space_group": "Cc", "property": "relaxed structure and formation energy", "method": {"name": "r²SCAN+rVV10", "program": "dft", "known_error": "On molecular and organic crystals with hydrogen in our tests, none with a Hubbard U, it put 14 formation energies 0.1 eV per atom below their measured enthalpies, and made volumes 5% too small, on average. Its competing phases and elements may have used any of our builds. Put on one zero, their energies agreed within 0.13 meV per atom in nine of ten, but about one magnetic run in fifty ended in another state."}, "notes": ["The hull is built from a list of measured and predicted phases of these elements, in the same method. Most of those were relaxed by a learned potential and then loosely by DFT, which in a few left the potential's cell as it was.", "In our tests the cohesive energies of 22 transition metals missed by 0.4 eV per atom on average, and a compound carries its elements' errors in proportion.", "The formation energy leaves out zero-point energy, which matters with so much hydrogen.", "The cohesive energy is relative to free atoms, and not to free molecules.", "An organic compound can lie far above the hull and still keep, since its bonds change only over high barriers.", "The groups are judged by their atoms' distances, and leave out bonds to metals.", "A label such as H1 counts that element's sites, in the structure's order.", "Our list of phases has no other structure of this formula, so none was compared.", "In a crystal of molecules, the gap in r²SCAN+rVV10 was typically 35 to 45% narrower than by G₀W₀ in our tests."], "values": {"formation_energy_eV_per_atom": -0.607, "energy_above_hull_meV_per_atom": 162, "cohesive_energy_eV_per_atom": 4.02, "band_gap_eV": 3.54, "gap_is_direct": false, "least_direct_gap_eV": 3.55, "density_g_per_cm3": 1.98, "volume_Å3_per_atom": 10.19, "magnetic_order": "none", "covalent_groups_of_non_metals_per_formula_unit": {"C3H9O3P": 2}, "dimensions_of_bonding": 0, "is_polar": true, "nearest_neighbours_Å": {"H–C": 1.09, "C–O": 1.45, "P–O": 1.58, "Pd–P": 2.22, "Pd–Cl": 2.36}, "neighbours": {"Pd": "2 P at 2.22 and 2.23 Å and 2 Cl at 2.36 and 2.38 Å [PdP₂Cl₂ square]", "H1, H2, H3, H4, H5, H6, H7, H8, H9, H10, H11, H12, H13, H14, H15, H16, H17 and H18": "1 C at 1.09 Å", "C1, C2, C3, C4, C5 and C6": "3 H at 1.09 Å and 1 O at 1.45 to 1.46 Å", "P1 and P2": "3 O at 1.58 Å and 1 Pd at 2.22 to 2.23 Å", "O1, O2, O3, O4, O5 and O6": "1 C at 1.45 to 1.46 Å and 1 P at 1.58 Å (C–O–P 119 to 120°)", "Cl1 and Cl2": "1 Pd at 2.36 to 2.38 Å"}, "lowest_mixture_of_other_formulas": [{"formula": "C4H12PCl", "space_group": "P6_3mc", "share_of_atoms": 0.274, "formation_energy_eV_per_atom": -0.318, "structure_is_by_analogy": true}, {"formula": "H3PO4", "space_group": "P2_1/c", "share_of_atoms": 0.259, "formation_energy_eV_per_atom": -1.641, "structure_is_from": "the Materials Project"}, {"formula": "(H3O)Cl", "space_group": "R3m", "share_of_atoms": 0.209, "formation_energy_eV_per_atom": -0.969, "structure_is_from": "the Materials Project"}, {"formula": "CH4", "space_group": "I-43m", "share_of_atoms": 0.136, "formation_energy_eV_per_atom": -0.258, "structure_is_from": "the Materials Project"}, {"formula": "C", "share_of_atoms": 0.083}, {"formula": "Pd3P", "space_group": "Pnma", "share_of_atoms": 0.038, "formation_energy_eV_per_atom": -0.513, "structure_is_from": "the Materials Project"}], "energy_above_that_mixture_meV_per_atom": 162}, "measured": ["Measured at 125 K: a = 6.806 Å, b = 16.897 Å, c = 13.374 Å and β = 100.09° (Slawin et al., Acta Crystallographica E, 2009; COD 2223738). The relaxed volume is 5.8% smaller. In the measured cell, the relaxed fractional coordinates put every atom but H within 0.18 Å of its measured place, and every H within 0.38 Å. A measured place of H is often rough, above all where it was found with X-rays, which hardly see H and put it too near the atom that it is bonded to.", "Measured: volume 10.82 Å³/atom (125 K, diffraction)."], "structure": {"cell": {"a": 6.647, "b": 16.565, "c": 13.106, "beta": 98.63}, "sites": [["Pd", "4a", 0.0029, 0.1072, 0.0045], ["H", "4a", 0.0401, 0.2643, 0.8569], ["H", "4a", 0.053, 0.2398, 0.7252], ["H", "4a", -0.0069, 0.3219, 0.528], ["H", "4a", 0.1384, 0.233, 0.567], ["H", "4a", 0.1698, 0.4859, 0.112], ["H", "4a", 0.1722, 0.3962, 0.7643], ["H", "4a", 0.2032, 0.3789, 0.1116], ["H", "4a", 0.2965, 0.0712, 0.3477], ["H", "4a", 0.2846, 0.1361, 0.8422], ["H", "4a", 0.3319, 0.064, 0.7467], ["H", "4a", 0.3522, 0.1977, 0.2551], ["H", "4a", 0.3958, 0.0149, 0.461], ["H", "4a", 0.4136, 0.3516, 0.8153], ["H", "4a", 0.4151, 0.1224, 0.4613], ["H", "4a", 0.3854, 0.4039, 0.6959], ["H", "4a", 0.4198, 0.4429, 0.1384], ["H", "4a", 0.4007, 0.2745, 0.9834], ["H", "4a", 0.4196, 0.1654, 0.7392], ["C", "4a", 0.0366, 0.2618, 0.5049], ["C", "4a", 0.2677, 0.4366, 0.0944], ["C", "4a", 0.323, 0.0709, 0.4321], ["C", "4a", 0.3372, 0.4018, 0.7715], ["C", "4a", 0.3907, 0.1166, 0.791], ["C", "4a", 0.4517, 0.2481, 0.2813], ["P", "4a", 0.2524, 0.3453, 0.3889], ["P", "4a", 0.4543, 0.4825, 0.9423], ["O", "4a", 0.0791, 0.4088, 0.3541], ["O", "4a", 0.1322, 0.0807, 0.471], ["O", "4a", 0.14, 0.2653, 0.4152], ["O", "4a", 0.2754, 0.4365, 0.9842], ["O", "4a", 0.3287, 0.3198, 0.2851], ["O", "4a", 0.3965, 0.4783, 0.8213], ["Cl", "4a", 0.0445, 0.2381, 0.0765], ["Cl", "4a", 0.2806, 0.0623, 0.127]], "relaxed_in": "r²SCAN+rVV10", "before_relaxation": {"source": "a measured one from the Crystallography Open Database", "space_group": "Cc", "cell": {"a": 6.806, "b": 16.897, "c": 13.374, "beta": 100.09}, "sites": [["Pd", "4a", 0, 0.1074, 0], ["H", "4a", 0.0196, 0.2621, 0.8456], ["H", "4a", 0.0223, 0.2454, 0.7281], ["H", "4a", 0.0322, 0.326, 0.5258], ["H", "4a", 0.1333, 0.2425, 0.5602], ["H", "4a", 0.1864, 0.4735, 0.1124], ["H", "4a", 0.1945, 0.3972, 0.749], ["H", "4a", 0.2435, 0.3817, 0.112], ["H", "4a", 0.2886, 0.0723, 0.3607], ["H", "4a", 0.305, 0.1387, 0.8191], ["H", "4a", 0.3381, 0.0681, 0.7441], ["H", "4a", 0.3483, 0.202, 0.2604], ["H", "4a", 0.3703, 0.0155, 0.4545], ["H", "4a", 0.3799, 0.3581, 0.8225], ["H", "4a", 0.4066, 0.109, 0.4644], ["H", "4a", 0.4097, 0.3955, 0.7162], ["H", "4a", 0.4158, 0.4473, 0.1298], ["H", "4a", 0.4167, 0.2546, 0.9907], ["H", "4a", 0.4323, 0.1534, 0.731], ["C", "4a", 0.0479, 0.271, 0.5052], ["C", "4a", 0.2812, 0.435, 0.0936], ["C", "4a", 0.3131, 0.0676, 0.4349], ["C", "4a", 0.3386, 0.4007, 0.7736], ["C", "4a", 0.3991, 0.1149, 0.7802], ["C", "4a", 0.4366, 0.2474, 0.2791], ["P", "4a", 0.2483, 0.3459, 0.3854], ["P", "4a", 0.4492, 0.4832, 0.9425], ["O", "4a", 0.0803, 0.4083, 0.349], ["O", "4a", 0.1256, 0.0766, 0.4721], ["O", "4a", 0.1387, 0.2695, 0.4149], ["O", "4a", 0.2783, 0.4388, 0.9845], ["O", "4a", 0.3169, 0.3184, 0.2839], ["O", "4a", 0.386, 0.4773, 0.8231], ["Cl", "4a", 0.0495, 0.2377, 0.0623], ["Cl", "4a", 0.269, 0.0643, 0.1237]]}}, "notes_on_the_results": {"notes": ["DFT reaches this structure both by itself and after a learned potential has taken the relaxation's first steps. No distortion of lower symmetry was looked for, except any that an order of spins or orbitals brings, so the crystal may be unstable against one.", "Its volume ends 6% smaller than in the measured structure from which it began. The calculation leaves out thermal and zero-point expansion.", "The strongest bonds, judged by their lengths, form separate PdH₁₈C₆P₂O₆Cl₂ groups, and the shortest contact between those is H–H at 2.23 Å. Between atoms other than H it is C–O at 2.98 Å.", "The formation energy is relative to fcc Pd (ferromagnetic in r²SCAN+rVV10, unlike the real metal; the moments lower that metal by about 10 meV per Pd atom), H₂ molecules, graphite, black P (measured enthalpies usually start from red P or else from white P, which lies higher), O₂ molecules and Cl₂ molecules.", "No moments survive from a start with parallel spins.", "The band gap is indirect, from Γ to the zone-boundary point k = (0.5, 0.5, −0.5). The least direct gap lies at the zone-boundary point k = (0.5, 0.5, −0.5). Here k is in the reciprocal axes of the conventional cell."]}, "run_times": {"relaxation_and_ground_state": ["The learned potential PET-MAD, first guess at the structure, which DFT may not use (70 atoms): 25 s on 4 vCPUs (Intel Xeon).", "r²SCAN+rVV10 single point, 2 runs (70 atoms, 16 k-points, spin-polarised): 25 to 50 s each on 16 vCPUs.", "r²SCAN+rVV10 relaxation, 3 runs (70 atoms): from 38 s (12 k-points, 9 steps) to 72 s (16 k-points, 13 steps) on 16 vCPUs, summing to 2.9 min.", "r²SCAN+rVV10 single point with band energies, 2 runs (70 atoms, 16 k-points): 39 s (bands at 42 k-points) and 56 s (bands at 53 k-points) on 16 vCPUs (AMD EPYC).", "Together these used 93 vCPU-minutes."]}}